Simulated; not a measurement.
{"formula": "Y6CoAl2", "space_group": "Imm2", "property": "relaxed structure and formation energy", "method": {"name": "r²SCAN", "program": "dft", "known_error": "On magnetic metals in our tests, it missed measured formation enthalpies by 0.08 eV per atom and volumes by 2% on average. Its competing phases and elements may have used any of our builds. Put on one zero, their energies agreed within 0.13 meV per atom in nine of ten, but about one magnetic run in fifty ended in another state."}, "notes": ["A learned potential took the relaxation's first steps, and DFT finished it. No distortion of lower symmetry was looked for, except any that an order of spins or orbitals brings, so the crystal may be unstable against one.", "The hull is built from a list of measured and predicted phases of these elements, in the same method. Most of those were relaxed by a learned potential and then loosely by DFT, which in a few left the potential's cell as it was.", "In our tests the cohesive energies of 22 transition metals missed by 0.4 eV per atom on average, and a compound carries its elements' errors in proportion.", "The states at the Fermi level are averaged over about 0.1 eV.", "A label such as Y1 counts that element's sites, in the structure's order.", "The formation energy is relative to hcp Y (ferromagnetic in r²SCAN, unlike the real metal; the moments lower that metal by about 40 meV per Y atom), ferromagnetic fcc Co (lower in r²SCAN than its usual form) and fcc Al.", "Our list of phases has no other structure of this formula, so none was compared.", "r²SCAN puts the magnetic metals Cr, Fe and Co too low in energy beside many of their compounds, so one that has been made can seem unstable, most of all where that element is among its competing phases. In our tests, the formation energies of CoSb, Co₂P, Zr₂Co, HfCo₂, FeGe, FeSi and Cr₃Si lay about 0.1 to 0.2 eV per atom above measured ones, but those of Pt's alloys with Cr or Fe (CrPt₃, FePt, FePt₃ and Fe₃Pt) lay about as far below.", "r²SCAN can give a metal moments that are too large, or that the real one lacks, and can choose the wrong order."], "values": {"formation_energy_eV_per_atom": -0.231, "energy_above_hull_meV_per_atom": 40, "cohesive_energy_eV_per_atom": 4.3, "band_gap_eV": 0.0, "states_at_fermi_level_per_eV_per_atom": 0.49, "unenhanced_sommerfeld_coefficient_mJ_per_K2_per_mol_of_atoms": 1.16, "density_g_per_cm3": 4.51, "volume_Å3_per_atom": 26.45, "magnetic_order": "ferromagnetic", "kind_of_order_is_decided_in_this_method": true, "net_moment_μB_per_formula_unit": 2.99, "dimensions_of_bonding": 3, "is_polar": true, "nearest_neighbours_Å": {"Y–Co": 2.77, "Al–Al": 2.93, "Y–Al": 3.1}, "neighbours": {"Y1": "4 Al at 3.10 Å, 1 Co at 3.18 Å and 8 Y (4 at 3.44, 2 at 3.67 and 2 at 3.76 Å)", "Y2": "4 Al at 3.46 Å, 8 Y (2 at 3.48, 4 at 3.61 and 2 at 3.76 Å) and 1 Co at 3.87 Å", "Y3 and Y6": "2 Co at 2.77 to 2.85 Å (83 to 84° apart), 2 Al at 3.26 to 3.41 Å and 9 Y at 3.44 to 3.69 Å", "Y4 and Y5": "4 Al at 3.20 to 3.27 Å, 8 Y at 3.46 to 3.79 Å and 1 Co at 3.30 to 3.48 Å", "Co1": "9 Y (6 at 2.82 to 2.83 and 3 at 3.18 to 3.48 Å)", "Co2": "9 Y (6 at 2.77 to 2.85, 2 at 3.30 and 1 at 3.87 Å) and 2 Co at 3.76 Å", "Al": "1 Al at 2.93 Å and 9 Y at 3.10 to 3.46 Å"}, "lowest_mixture_of_other_formulas": [{"formula": "Y8CoAl3", "space_group": "P6_3mc", "share_of_atoms": 0.857, "formation_energy_eV_per_atom": -0.295, "structure_is_by_analogy": true}, {"formula": "Y12Co5Al", "space_group": "Immm", "share_of_atoms": 0.143, "formation_energy_eV_per_atom": -0.127, "structure_is_from": "Alexandria"}], "energy_above_that_mixture_meV_per_atom": 40}, "structure": {"cell": {"a": 7.491, "b": 14.73, "c": 8.631}, "sites": [["Y", "2a", 0, 0, 0], ["Y", "2b", 0, 0.5, 0.4561], ["Y", "4c", 0.2323, 0, 0.6262], ["Y", "4d", 0, 0.2119, 0.5457], ["Y", "4d", 0, 0.3076, 0.1009], ["Y", "8e", 0.239, 0.3781, 0.7533], ["Co", "2a", 0, 0, 0.3686], ["Co", "2b", 0, 0.5, 0.9049], ["Al", "8e", 0.1955, 0.1691, 0.8702]], "relaxed_in": "r²SCAN", "before_relaxation": {"source": "a calculated one from the Alexandria database", "space_group": "P-62m", "cell": {"a": 8.482, "c": 3.772}, "sites": [["Y", "3f", 0.4019, 0, 0], ["Y", "3g", 0.7599, 0, 0.5], ["Co", "1a", 0, 0, 0], ["Al", "2d", "1/3", "2/3", 0.5]]}}, "notes_on_the_results": {"notes": ["The crystal's relaxation began in space group P-62m with 9 atoms in the primitive cell, and didn't keep that symmetry."]}, "run_times": {"relaxation_and_ground_state": ["The learned potential PET-OMat, first guess at the structure, which DFT may not use (9 atoms): 7 s on 4 vCPUs (Intel Xeon).", "r²SCAN single point, 7 runs (9 atoms): from 9 s (275 k-points, light settings) to 45 s (468 k-points, spin-polarised) on 4 vCPUs (AMD EPYC), summing to 3.1 min.", "r²SCAN single point, 12 runs (spin-polarised): from 17 s (9 atoms, 528 k-points, light settings) to 10 min (36 atoms, 144 k-points, light settings) on 16 vCPUs, summing to 27 min.", "r²SCAN relaxation, 5 runs (spin-polarised): from 22 s (9 atoms, 250 k-points, 5 steps) to 89 s (18 atoms, 75 k-points, 9 steps) on 16 vCPUs, summing to 4.8 min.", "r²SCAN single point with band energies, 3 runs (18 atoms, 200 k-points, spin-polarised): from 58 s (bands at 10 k-points) to 1.9 min (bands at 102 k-points) on 16 vCPUs (AMD EPYC), summing to 4.0 min.", "Together these used 9.7 vCPU-hours."]}}